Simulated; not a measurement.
{"material": "amorphous SiO₂/largely crystalline HfO₂ with an oxide layer of 75% Sc and 25% Ga", "family": "dipole layers between amorphous silica and largely crystalline hafnia", "design": {"dopant": "Ga", "codopant": "Sc", "share": 75}, "added_cations_1e14_per_cm2": {"Ga": 1.81, "Sc": 5.44}, "method": "Learned potentials made this structure. NEP89 quenched the two films, and PET-MAD relaxed them, and then, with every mass set to 25 u, melted the middle of the stack at 5000 K, held it at 3200 K for 4.5 ps, cooled it to 1400 K in 9 ps and then to 100 K, and relaxed it. r²SCAN at 500 eV (PAW, Γ point, dipole correction) then relaxed it for up to 12 steps, towards 0.12 eV/Å. Atoms tagged 0 stayed where the potentials put them, and those tagged 2 moved as one body. The undoped stacks' and crystalline oxides' values were calculated beforehand in the DFT code, with the same PAW files. A threshold shift is the vacuum step of a blank, which is the same stack with a layer of HfO₂, less this stack's.", "check_against_measurements": "This method missed its check: for six elements, differences between mean shifts were 0.32 V off, where 0.25 was allowed and predicting no change gives 0.44. That supports a large change's direction, and not its size. The other quantities are unchecked. No measured shift was compared for Ga. Measured with Sc alone, in other stacks: −0.05 V for a whole film of its oxide, with fixed charge taken out (Adachi et al., ECS Transactions 11(4), 157, 2007).", "limits": "There is no silicon channel, gate metal or fixed charge, and the layer was put at the interface by hand. The potentials have no explicit long-range electrostatics. PET-MAD's energies favour large dipoles more than r²SCAN's do, so it probably exaggerates differences between layers. The slab's free faces can set its gap. The melt's height is fixed by an assumed volume for each oxide, which the added thickness mostly repeats.", "note": "This is one small glass. Its step scatters from glass to glass by 0.6 to 1.2 V, depending on the layer, so only the mean of many is a prediction. A state's shares are as the DFT code divides it among the atoms, and another division would give other shares.", "zero_of_the_shifts": "The blank only adds HfO₂ to HfO₂, which should shift nothing, yet its vacuum step lies 0.26 ± 0.05 V from that of the stack with no layer, for an unknown cause. So the zero of these shifts is unsure by about that much, and those from the blank were mostly more negative than the measured ones. This layer's mean shift is negative from the blank and positive from the stack with no layer, so the calculation doesn't show which way it moves a threshold.", "threshold_shift_of_all_cells_V": {"mean": -0.206, "standard_error": 0.065, "cells": 125, "mean_from_the_stack_with_no_layer": 0.062}, "r2SCAN": {"vacuum_step_hafnia_less_silica_eV": -1.497, "slab_gap_eV": 3.87, "highest_filled_state_shares": {"O": 0.94, "Si": 0.04, "Hf": 0.0, "Sc": 0.02, "Ga": 0.0}, "lowest_empty_state_shares": {"O": 0.47, "Si": 0.0, "Hf": 0.4, "Sc": 0.04, "Ga": 0.08}, "threshold_shift_V": -0.023, "largest_force_left_eV_per_angstrom": 0.102, "dopants": {"Ga": {"effective_coordination_number": 4.4, "oxygen_bond_angstrom": 1.916, "share_of_its_oxygens_on_Si": 0.12, "share_of_its_oxygens_on_Hf": 0.88}, "Sc": {"effective_coordination_number": 4.48, "oxygen_bond_angstrom": 2.047, "share_of_its_oxygens_on_Si": 0.43, "share_of_its_oxygens_on_Hf": 0.61}}, "Si_O_Si_bridges": 41, "oxygens_on_one_Si": 14, "O_O_bonds": 0}, "structure_from_the_learned_potentials": {"cell_angstrom": [10.5, 10.5, 29.0], "elements": "O Si O Si O O O Si O O Si Si O O Si Si O Si O Si O O O O O O Si O O Si Si O Si O O O O O O O O O Si O Si Si Si Si O O O O O O O O Si Si O O O O Si Si O O Si O O O O Si O O Hf O Hf O O O O O O O Hf Hf O Hf O O O O O O O O O O O Hf O Hf O O O Hf Hf O Hf O Hf O O O O Hf O O O O O Hf Hf Hf O Hf O Hf O O O O O Hf Hf O Hf Hf Hf O Hf O Hf O Sc Ga Sc O O O O Sc O O O Sc Ga O O O Sc O O Sc", "tags": "10011010111001110001011000111001110010000001100101111000100010110011111012112111111111122212211122222221211122212221212122211111222121122221112211111111111111111111", "positions_angstrom": [[10.328, 8.925, 14.727], [8.084, 5.656, 6.722], [2.458, 1.23, 7.919], [3.414, 0.262, 13.307], [4.093, 6.569, 10.132], [4.621, 7.228, 5.628], [2.391, 2.738, 10.034], [8.967, 0.831, 7.307], [6.168, 5.154, 10.303], [6.165, 8.187, 10.753], [3.013, 2.812, 11.583], [7.81, 8.662, 6.924], [7.625, 8.585, 8.557], [8.228, 6.763, 10.64], [3.216, 7.51, 11.216], [6.784, 9.301, 9.708], [8.011, 5.58, 8.351], [2.859, 3.557, 5.89], [8.404, 7.239, 6.396], [9.615, 2.244, 14.023], [5.014, 1.647, 7.365], [3.224, 9.093, 10.886], [9.701, 3.158, 12.67], [6.356, 9.006, 6.292], [0.539, 3.223, 8.087], [4.599, 8.04, 8.091], [5.96, 3.6, 10.775], [9.359, 4.5, 10.431], [6.356, 6.466, 12.588], [5.016, 5.669, 6.042], [3.93, 6.607, 8.517], [7.912, 10.209, 10.449], [1.216, 7.403, 9.348], [2.175, 3.748, 12.556], [9.648, 1.973, 6.358], [4.716, 5.544, 7.619], [8.925, 2.017, 10.404], [10.43, 6.488, 9.075], [6.643, 5.344, 5.958], [5.637, 10.237, 8.881], [2.336, 6.854, 8.275], [2.965, 3.714, 7.501], [6.07, 1.26, 8.512], [7.23, 3.392, 11.769], [6.666, 6.56, 11.022], [10.417, 3.417, 6.568], [4.815, 8.59, 6.562], [1.481, 9.091, 15.007], [9.85, 0.458, 8.601], [0.143, 0.146, 11.051], [8.409, 10.422, 15.757], [2.983, 1.189, 11.96], [1.691, 7.017, 10.876], [3.967, 4.629, 5.295], [7.546, 1.38, 7.865], [0.984, 8.976, 9.166], [9.008, 9.888, 14.334], [3.644, 0.997, 6.776], [3.87, 9.921, 6.346], [9.304, 4.615, 6.338], [4.54, 3.432, 11.572], [1.226, 3.705, 5.586], [9.05, 5.84, 9.594], [8.809, 3.293, 11.335], [8.76, 9.914, 6.519], [3.258, 1.998, 5.53], [9.357, 0.488, 10.181], [7.853, 9.125, 13.543], [5.942, 2.433, 9.641], [9.675, 0.68, 13.628], [8.204, 7.661, 16.143], [2.073, 2.758, 8.453], [1.045, 4.989, 16.41], [3.179, 9.123, 21.884], [6.687, 6.373, 16.334], [8.382, 7.814, 20.01], [1.426, 8.009, 22.169], [0.255, 4.78, 19.057], [1.201, 7.808, 19.96], [3.488, 1.331, 14.522], [3.232, 7.592, 17.623], [8.484, 2.436, 20.081], [4.878, 2.749, 19.708], [2.214, 9.673, 13.688], [3.302, 1.235, 19.592], [1.391, 3.644, 17.902], [5.055, 2.702, 16.622], [10.177, 0.096, 23.272], [8.426, 4.193, 23.698], [4.925, 4.193, 23.705], [2.8, 2.005, 17.791], [8.428, 1.387, 23.647], [1.429, 9.447, 23.696], [5.065, 7.791, 20.076], [1.929, 9.935, 16.326], [0.394, 2.752, 14.872], [10.176, 9.123, 21.883], [8.426, 9.445, 23.698], [4.926, 6.636, 23.648], [3.178, 5.343, 23.274], [10.174, 1.346, 21.687], [3.179, 0.092, 23.275], [1.424, 6.637, 23.641], [8.185, 4.834, 16.642], [1.423, 1.389, 23.644], [7.444, 9.483, 17.121], [10.151, 1.253, 19.516], [2.874, 9.905, 18.928], [6.677, 0.094, 23.274], [3.179, 3.873, 21.883], [8.425, 2.758, 22.172], [5.47, 10.068, 16.939], [6.673, 3.874, 21.884], [3.178, 1.346, 21.692], [4.927, 9.444, 23.701], [1.383, 8.729, 18.073], [6.671, 6.597, 21.692], [8.294, 5.347, 19.624], [6.674, 9.125, 21.882], [1.438, 2.241, 19.978], [10.176, 6.595, 21.688], [8.425, 8.008, 22.172], [6.675, 5.342, 23.276], [4.582, 8.855, 18.486], [7.209, 2.662, 17.918], [10.083, 6.619, 19.587], [5.124, 0.177, 19.536], [6.962, 3.294, 15.972], [1.43, 4.195, 23.698], [3.178, 6.596, 21.69], [4.93, 1.387, 23.65], [10.196, 2.454, 17.916], [8.428, 6.634, 23.642], [1.291, 4.43, 14.247], [6.716, 1.456, 19.483], [10.178, 3.871, 21.883], [4.927, 8.006, 22.173], [1.428, 2.757, 22.17], [10.178, 5.343, 23.271], [5.904, 5.35, 18.112], [6.747, 6.63, 19.618], [3.151, 4.74, 17.894], [4.926, 2.756, 22.175], [6.675, 1.348, 21.69], [6.019, 8.499, 13.229], [2.68, 6.123, 16.527], [10.101, 6.802, 15.677], [6.392, 7.823, 17.911], [1.614, 7.529, 15.536], [10.427, 7.341, 17.712], [3.796, 7.166, 12.668], [3.9, 1.038, 16.336], [4.83, 10.033, 13.167], [3.128, 5.26, 14.924], [5.53, 7.37, 14.988], [1.874, 10.325, 10.192], [4.75, 3.87, 18.094], [7.909, 0.055, 18.739], [0.144, 10.109, 18.724], [10.397, 5.726, 14.092], [4.743, 5.861, 13.842], [6.053, 4.831, 15.119], [8.173, 2.495, 14.718], [8.781, 3.892, 18.427]]}, "structure_after_r2SCAN": {"cell_angstrom": [10.5, 10.5, 29.0], "elements": "O Si O Si O O O Si O O Si Si O O Si Si O Si O Si O O O O O O Si O O Si Si O Si O O O O O O O O O Si O Si Si Si Si O O O O O O O O Si Si O O O O Si Si O O Si O O O O Si O O Hf O Hf O O O O O O O Hf Hf O Hf O O O O O O O O O O O Hf O Hf O O O Hf Hf O Hf O Hf O O O O Hf O O O O O Hf Hf Hf O Hf O Hf O O O O O Hf Hf O Hf Hf Hf O Hf O Hf O Sc Ga Sc O O O O Sc O O O Sc Ga O O O Sc O O Sc", "tags": "10011010111001110001011000111001110010000001100101111000100010110011111012112111111111122212211122222221211122212221212122211111222121122221112211111111111111111111", "positions_angstrom": [[10.273, 9.09, 14.689], [8.084, 5.656, 6.722], [2.458, 1.23, 7.919], [3.405, 0.33, 13.237], [4.101, 6.585, 10.13], [4.621, 7.228, 5.628], [2.381, 2.79, 10.023], [8.967, 0.831, 7.307], [6.161, 5.164, 10.284], [6.174, 8.2, 10.746], [2.999, 2.857, 11.564], [7.81, 8.662, 6.924], [7.625, 8.585, 8.557], [8.224, 6.76, 10.644], [3.23, 7.576, 11.169], [6.788, 9.315, 9.698], [8.011, 5.58, 8.351], [2.859, 3.557, 5.89], [8.404, 7.239, 6.396], [9.556, 2.374, 14.031], [5.014, 1.647, 7.365], [3.251, 9.141, 10.799], [9.683, 3.291, 12.682], [6.356, 9.006, 6.292], [0.539, 3.223, 8.087], [4.599, 8.04, 8.091], [5.952, 3.611, 10.76], [9.358, 4.502, 10.395], [6.334, 6.48, 12.575], [5.016, 5.669, 6.042], [3.93, 6.607, 8.517], [7.906, 10.231, 10.434], [1.215, 7.406, 9.341], [2.155, 3.794, 12.533], [9.648, 1.973, 6.358], [4.716, 5.544, 7.619], [8.958, 2.023, 10.44], [10.43, 6.488, 9.075], [6.643, 5.344, 5.958], [5.637, 10.237, 8.881], [2.336, 6.854, 8.275], [2.965, 3.714, 7.501], [6.07, 1.26, 8.512], [7.225, 3.402, 11.747], [6.662, 6.565, 11.013], [10.417, 3.417, 6.568], [4.815, 8.59, 6.562], [1.432, 9.232, 14.934], [9.85, 0.458, 8.601], [0.134, 0.126, 11.061], [8.28, 10.528, 15.669], [2.963, 1.233, 11.895], [1.707, 7.054, 10.869], [3.967, 4.629, 5.295], [7.546, 1.38, 7.865], [0.984, 8.976, 9.166], [8.935, 10.011, 14.263], [3.644, 0.997, 6.776], [3.87, 9.921, 6.346], [9.304, 4.615, 6.338], [4.528, 3.458, 11.551], [1.226, 3.705, 5.586], [9.047, 5.851, 9.586], [8.806, 3.323, 11.326], [8.76, 9.914, 6.519], [3.258, 1.998, 5.53], [9.36, 0.494, 10.185], [7.829, 9.208, 13.444], [5.935, 2.433, 9.638], [9.601, 0.821, 13.591], [8.107, 7.772, 16.063], [2.073, 2.758, 8.453], [0.902, 5.156, 16.302], [3.016, 9.273, 21.781], [6.597, 6.48, 16.264], [8.224, 7.968, 19.894], [1.264, 8.158, 22.067], [0.103, 4.931, 18.926], [1.044, 7.974, 19.868], [3.469, 1.424, 14.426], [3.108, 7.712, 17.564], [8.326, 2.59, 19.986], [4.716, 2.884, 19.622], [2.194, 9.754, 13.609], [3.135, 1.377, 19.492], [1.218, 3.771, 17.765], [4.906, 2.794, 16.549], [10.014, 0.246, 23.17], [8.263, 4.343, 23.596], [4.762, 4.342, 23.603], [2.629, 2.133, 17.698], [8.266, 1.537, 23.545], [1.266, 9.597, 23.593], [4.932, 7.949, 19.98], [1.904, 10.098, 16.232], [0.328, 2.89, 14.894], [10.013, 9.273, 21.78], [8.263, 9.595, 23.596], [4.764, 6.786, 23.546], [3.015, 5.493, 23.172], [10.011, 1.496, 21.585], [3.016, 0.242, 23.172], [1.261, 6.787, 23.538], [8.044, 4.933, 16.555], [1.26, 1.538, 23.542], [7.338, 9.594, 17.044], [9.986, 1.39, 19.408], [2.744, 10.03, 18.853], [6.514, 0.244, 23.172], [3.016, 4.023, 21.781], [8.262, 2.907, 22.07], [5.363, 10.191, 16.841], [6.51, 4.024, 21.782], [3.016, 1.496, 21.59], [4.764, 9.594, 23.599], [1.254, 8.87, 17.992], [6.509, 6.747, 21.59], [8.153, 5.502, 19.546], [6.512, 9.275, 21.78], [1.269, 2.388, 19.88], [10.014, 6.745, 21.585], [8.263, 8.158, 22.069], [6.512, 5.492, 23.174], [4.456, 8.996, 18.386], [7.038, 2.817, 17.847], [9.935, 6.763, 19.484], [4.968, 0.329, 19.421], [6.824, 3.392, 15.895], [1.267, 4.345, 23.595], [3.015, 6.746, 21.588], [4.767, 1.537, 23.548], [10.023, 2.592, 17.823], [8.265, 6.784, 23.54], [1.197, 4.562, 14.157], [6.556, 1.596, 19.39], [10.015, 4.021, 21.78], [4.764, 8.156, 22.071], [1.266, 2.907, 22.068], [10.015, 5.493, 23.169], [5.755, 5.472, 18.029], [6.599, 6.772, 19.53], [3.0, 4.844, 17.784], [4.763, 2.906, 22.072], [6.512, 1.498, 21.588], [5.98, 8.552, 13.145], [2.559, 6.26, 16.459], [10.018, 6.958, 15.563], [6.268, 7.943, 17.811], [1.538, 7.685, 15.492], [10.295, 7.489, 17.625], [3.808, 7.299, 12.632], [3.746, 1.113, 16.266], [4.82, 10.114, 13.088], [3.006, 5.406, 14.847], [5.463, 7.472, 14.911], [1.854, 10.347, 10.16], [4.606, 3.986, 17.991], [7.771, 0.218, 18.642], [0.014, 10.274, 18.571], [10.352, 5.903, 13.967], [4.666, 5.944, 13.797], [5.907, 4.922, 15.072], [8.104, 2.625, 14.689], [8.622, 4.036, 18.353]]}, "run_times": ["melt and quench of 2 cells with the learned potential PET-MAD, 64 runs (164 atoms): 4,152 to 5,146 s each on 4 vCPUs (AMD EPYC).", "r²SCAN relaxation, 127 runs (164 atoms): 97 to 1,127 s each on 16 vCPUs (AMD EPYC, Intel Xeon).", "HSE06 single point, 4 runs (164 atoms): 407 to 981 s each on 16 vCPUs (AMD EPYC, Intel Xeon)."]}